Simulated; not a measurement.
{"formula": "V3WMn2", "space_group": "P4/mmm", "property": "plasma frequency and Fermi velocity", "method": {"name": "r²SCAN", "program": "The DFT code and BoltzTraP2 26.3.1", "known_error": "In our tests on 28 metals, its plasma frequencies missed the measured ones by 13% in the median and were mostly too high, most of all in the magnets Fe and FeSn, at 1.7 and 2.6 times the measured."}, "notes": ["BoltzTraP2 interpolated the bands from 816 irreducible k-points. The sums over the Fermi surface are at 300 K, without spin–orbit coupling. The plasma frequency is Drude's, unscreened. All electrons are taken to have one mean free path λ, which isn't calculated. Correlations that make electrons heavier are left out.", "These are the figures of the magnetic order that is given, and can change much with that order.", "The remaining notes are on the crystal's structure and ground state.", "r²SCAN can give a metal moments that are too large, or that the real one lacks, and can choose the wrong order.", "r²SCAN's large moments on V made several metals' volumes over 5% too large in our tests."], "values": {"plasma_frequency_eV": 3.63, "rms_fermi_velocity_1e5_m_per_s": 4.37, "resistivity_times_mean_free_path_1e-16_ohm_m2": 17.1, "lowest_plasma_frequency_eV": 1.26, "highest_plasma_frequency_eV": 4.36, "resistivity_times_mean_free_path_along_best_axis_1e-16_ohm_m2": 12.1, "resistivity_times_mean_free_path_along_worst_axis_1e-16_ohm_m2": 108}, "structure": {"cell": {"a": 3.019, "c": 9.024}, "sites": [["V", "1a", 0, 0, 0], ["V", "2g", 0, 0, 0.3296], ["W", "1d", 0.5, 0.5, 0.5], ["Mn", "2h", 0.5, 0.5, 0.1615]], "relaxed_in": "r²SCAN", "starting_structure": "a calculated one from the Alexandria database"}, "ground_state": {"method": "r²SCAN", "program": "dft", "energy_above_hull_meV_per_atom": 30, "magnetic_order": "antiferromagnetic"}, "notes_on_the_results": {"notes": ["The plasma frequency is 4.36 eV in the ab plane and 1.26 along c, with a root mean square of 3.63. On their own k-mesh, these sums have 0.36 states per eV and atom at the Fermi level.", "The resistivity times λ is 12.1 × 10⁻¹⁶ Ω m² in the ab plane and 108 along c, with a harmonic mean of 17.1."]}, "run_times": {"this_property": ["r²SCAN single point with band energies, 8 runs (12 atoms, 512 k-points, spin-polarised): from 17 s (bands at 63 k-points) to 45 s (bands at 320 k-points) on 16 vCPUs (AMD EPYC), summing to 4.3 min.", "BoltzTraP2, band interpolation and Boltzmann transport, 4 runs (12 atoms, 24 bands): from 5 s (63 irreducible k-points) to 15 s (816 irreducible k-points) on 4 vCPUs (AMD EPYC), summing to 34 s.", "Together these used 71 vCPU-minutes."]}}